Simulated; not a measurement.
{"fragment": "CH", "formula": "CH", "covered_by": "O*, 18 in the cell, or 16.9 a nm²", "face": "Rh(211)", "about": "Part of a network of reactions for the thermal atomic layer deposition of Rh on itself. The slab was cut from the crystal at rev-vdW-DF2's lattice (a = 3.811 Å), and is 8.4 Å thick, with its lowest 50% of atoms held. It has (111) terraces three atoms wide, between (100) steps. In rev-vdW-DF2's tests of this slab with Cl, CO and an adatom, a finer k-mesh than the energies' moved an energy of adsorption by up to 0.02 eV (1.3%), a wider cell (where the site was the same) by 0.006 eV (0.4%), and more held layers by 0.03 eV (1.7%), where the percentages are of those energies' mean size. The clean slab has no moment in rev-vdW-DF2, but r²SCAN+rVV10 has a magnetic state that is 2 meV an atom lower, which isn't used.", "method": "Plane-wave PAW DFT in our DFT code. rev-vdW-DF2 made the structures and vibrations, from starts that learned potentials proposed, and r²SCAN+rVV10, optB88-vdW and RPBE are single points on those structures. optB88-vdW is close kin to rev-vdW-DF2, so their agreement shows little. RPBE has no dispersion, so it binds large fragments too weakly, to the slab and to each other. A star marks what is adsorbed. Energies are electronic, with no zero-point energy unless they say so. PET-MAD ran with D3 dispersion. The slab is Rh72, with its lowest 36 atoms held, in a cell of 1.07 nm² by 25 Å, with a dipole correction. Its k-mesh is 2×2 shifted for structures and 3×3 for energies, which are extrapolated from a Gaussian smearing of 0.2 eV. Each energy had a search for lower electronic states. rev-vdW-DF2's also tested for a magnet, and the other methods have spin only where it found one. In a bond or a structure the slab's atoms are marked (s) and the layer's (l), and z is from the slab's highest atom under the layer alone. Atoms count as bonded within 1.22 times the sum of their covalent radii plus 0.1 Å, and hollows of different stacking aren't told apart. Wavenumbers are with the slab held still, so by the reduced mass the stretch of a bond to one of its atoms is too low, by up to about half where that atom is much the lighter. The layer is held still too, so the stretch of a heavy atom's bond to one of its light atoms can be several times too low. The layer's copies are spectators, and whatever the equation names is added to them. Every structure has that same count, which stay whole on the slab but are arranged anew, and its energy is taken against the layer alone, as its own search arranged it, which needn't be the lowest way. What is added can squeeze the spectators into the rest of a small cell, which can cost more than on a wide face at this coverage. Only a metal atom that is added, bare or in a complex, may bond to spectators, and not if one of its ligands is their like. Any other bond to one counts as another species, and so as another step. Whether such a layer would form, or last at a process's temperature, isn't tested here.", "the_layer_alone_in_rev-vdW-DF2": {"copies_by_their_bonds": {"O to 4 Rh": 6, "O to 3 Rh": 6, "O to 2 Rh": 6}, "copies_under_a_slab_atom": 5, "it_rebuilds_the_face": "It moves atoms of the slab by up to about 1.6 Å."}, "known_errors": ["Against 9 binding energies of H, O and small molecules on Ru, Rh and Ir, derived from measurements, the mean absolute error was 0.33 eV (29% of the mean size) in rev-vdW-DF2, 0.49 (43%) in r²SCAN+rVV10, 0.33 (29%) in optB88-vdW and 0.29 (25%) in RPBE. In rev-vdW-DF2, all of them were too strong. RPBE's error is mostly that of NH₃ and two alkanes, which it binds too weakly or not at all. In rev-vdW-DF2, 7 differences between them of over 0.2 eV (0.61 on average) were 25% off, and 100% had the right sign. So rev-vdW-DF2 missed our pass mark (0.2 eV and 25%, with differences under 50% off and 85% right in sign). Trends between faces are barely tested. No measured case had a halogen, a precursor or a large ligand, or was on Mo or a compound.", "That check is of clean faces. Among spectators only two values were checked, water's binding among O on Ru and CO's barrier to burning among O on Rh (with 0.44 of a layer, against the measured 0.5), and the mean absolute error was 0.18 eV (20% of the mean size) in rev-vdW-DF2, 0.33 (37%) in r²SCAN+rVV10, 0.18 (21%) in optB88-vdW and 0.27 (30%) in RPBE. These are too few for a pass.", "A lower arrangement may exist. A fragment that is no step's reactant has seldom had such a start.", "Of 161 random states and tops on covered faces, a search twice as long from another seed found one lower by over 0.1 eV for 29 (18%), by 1.12 eV at most, and only a higher one for 25. It found one for 1 of the 2 that had none.", "In 14 random cases with no spin in the narrower cells, VASP's r²SCAN+rVV10 gave the saddles' heights over their two ends within 0.008 eV of this program's on average (1.0% of their mean size), and 0.04 eV at worst."], "search": "The learned potential PET-MAD relaxed 124 starts, and then 64 changes to the lowest. Some were set aside, as two spectators came within bonding distance (31 starts); it bonded to a spectator (26 starts); one of the slab's atoms left its site (22 starts); a spectator rose out of contact with the slab (8 starts). Another learned potential relaxed the lowest again. DFT relaxed 3 of the proposed structures.", "reaction": "CH4(g) → CH* + 1.5 H2(g)", "its_energy_eV": {"covered": {"rev-vdW-DF2": 1.44, "r²SCAN+rVV10": 1.06, "optB88-vdW": 1.52, "RPBE": 2.47, "range": "1.41 eV, 87% of their mean size (0.46 eV without RPBE)", "signs": "agree"}, "clean": {"rev-vdW-DF2": 0.53, "r²SCAN+rVV10": 0.5, "optB88-vdW": 0.65, "RPBE": 1.03}}, "rise_from_the_clean_face_eV": {"rev-vdW-DF2": 0.91, "r²SCAN+rVV10": 0.56, "optB88-vdW": 0.87, "RPBE": 1.45, "range": "0.89 eV, 94% of their mean size (0.35 eV without RPBE)", "signs": "agree"}, "in_rev-vdW-DF2": {"bonded": "C to 3 Rh", "bonded_on_the_clean_face": "C to 4 Rh", "bonds_to_the_slab_Å": {"C1–Rh(s)": [1.95, 1.98, 1.99]}, "own_bonds_Å": {"C1–H2": 1.1}, "bader_charge_e": -0.16, "bader_charges_e": {"C1": -0.29, "H2": 0.13}, "work_function_eV": {"the_layer_alone": 6.99, "with_it": 6.68}, "wavenumbers_cm-1": "367 555 583 758 858 2970", "to_the_nearest_spectators_Å": ["C1–O(l) 2.83", "C1–O(l) 2.84", "C1–O(l) 2.96"], "structure_Å": "C1 0.00 0.00 -0.51; H2 -0.31 -0.37 0.48; Rh(s) -0.91 -0.66 -2.15; Rh(s) -0.54 1.71 -1.36; Rh(s) 1.80 0.70 -0.75; O(l) 2.33 -0.85 -1.87; O(l) -0.98 2.54 0.30; O(l) 2.68 -0.08 0.75"}, "doubts": ["Some of these results are doubtful; see the notes after them."], "notes_on_the_results": {"doubts": ["CH*, with the layer, moves an atom of the slab by about 1.38 Å, so it doesn't simply lie on the face as that was cut.", "In rev-vdW-DF2 1 of 3 starts of CH* didn't stay as they were. The lowest of those moved an atom of the surface by 2.3 Å, 0.78 eV below the given state, which may be short-lived.", "The layer itself may not last. In rev-vdW-DF2 a structure of it in which one of the slab's atoms left its site lay 0.18 eV lower, and was set aside."]}, "run_times": ["a search for a fragment's layers with the learned potential PET-MAD (97 atoms): 5,657 s on 16 vCPUs (AMD EPYC).", "anneals by molecular dynamics, and relaxations with a learned potential, and not DFT (90 atoms): 47 s on one shared H100.", "relaxations with a learned potential, and not DFT, 2 runs (90 to 92 atoms): 1 to 2 s each on one shared H100.", "rev-vdW-DF2 relaxation of a slab in our DFT code, 8 runs (90 to 92 atoms): 115 to 613 s each on 16 vCPUs (AMD EPYC, Intel Xeon).", "rev-vdW-DF2 single point on a slab in our DFT code, with a search for lower electronic states, 3 runs (90 to 92 atoms): 31 to 688 s each on 16 vCPUs (AMD EPYC, Intel Xeon).", "a search for a fragment's poses with the learned potential PET-MAD (74 atoms): 118 s on 16 vCPUs (Intel Xeon).", "a search for a fragment's poses among spectators with the learned potential PET-MAD (92 atoms): 1,032 s on 16 vCPUs (AMD EPYC).", "r²SCAN+rVV10 single point on a slab in our DFT code, with a search for lower electronic states, 2 runs (90 to 92 atoms): 362 to 405 s each on 16 vCPUs (AMD EPYC).", "optB88-vdW single point on a slab in our DFT code, with a search for lower electronic states, 2 runs (90 to 92 atoms): 74 to 186 s each on 16 vCPUs (AMD EPYC, Intel Xeon).", "RPBE single point on a slab in our DFT code, with a search for lower electronic states, 2 runs (90 to 92 atoms): 51 to 53 s each on 16 vCPUs (AMD EPYC).", "rev-vdW-DF2 force constants of an adsorbate by finite differences in our DFT code (92 atoms): 255 s on 16 vCPUs (AMD EPYC)."]}